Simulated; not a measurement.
{"series": "Adatoms on one layer of pseudomorphic Ni on Cu(100)", "what_changes": "the adatom", "about": "These values are gathered from the members' own records, and the series may have further members that aren't given here. A pair of members is compared in the methods that have both. The methods disagree on it if two put it in opposite orders, each by more than any stated margin, and it's otherwise too close to tell if one is within that margin. Signs are counted likewise. A percentage is null where the mean size is within the margin. Agreement between methods doesn't show that they're right.", "quantities": [{"quantity": "barrier for hopping, in the easiest direction, in eV", "methods_and_checks": ["Plane-wave PAW in the DFT code. Sites and paths were searched on a learned potential that was corrected to each member's first method, and were converged in every semilocal one, while any hybrid's values are single points. A barrier for hopping is the highest saddle on the lowest route that was found from the adatom's lowest site to a copy of it, less that site's energy. On flat faces, mostly of metals, r²SCAN+rVV10's barriers have a median error of 26% against 87 measurements, which misses our mark of 20%. No strained, capped, alloyed or partly covered metal was among them."], "members": [{"member": "Co", "PBEsol": 1.104, "r²SCAN+rVV10": 0.851, "RPBE": 0.947}, {"member": "Ni", "PBEsol": 1.01, "r²SCAN+rVV10": 0.833, "RPBE": 0.888}, {"member": "Cu", "PBEsol": 0.71, "r²SCAN+rVV10": 0.674, "RPBE": 0.582}, {"member": "Ru", "note": "Its own record lists a doubt, and the adatom is only metastable on the surface.", "PBEsol": 1.257, "r²SCAN+rVV10": 0.991, "RPBE": 1.065}], "agreement": {"margin": 0.02, "all methods": {"on_each_member's_sign": {"agree": 4, "disagree": 0}, "on_each_pair's_order": {"agree": 5, "disagree": 0, "too_close_to_tell": 1}}, "r²SCAN+rVV10 against PBEsol": {"on_each_member's_sign": {"agree": 4, "disagree": 0}, "on_each_pair's_order": {"agree": 5, "disagree": 0, "too_close_to_tell": 1}, "mean_difference": -0.183, "mean_absolute_difference_as_percent_of_the_mean_size": 17.9, "mean_absolute_difference_in_changes_between_members_as_percent_of_their_mean_size": 44.1}, "RPBE against PBEsol": {"on_each_member's_sign": {"agree": 4, "disagree": 0}, "on_each_pair's_order": {"agree": 6, "disagree": 0}, "mean_difference": -0.15, "mean_absolute_difference_as_percent_of_the_mean_size": 14.7, "mean_absolute_difference_in_changes_between_members_as_percent_of_their_mean_size": 13.8}}}, {"quantity": "barrier for exchange with a surface atom, in eV", "methods_and_checks": ["Plane-wave PAW in the DFT code. Sites and paths were searched on a learned potential that was corrected to each member's first method, and were converged in every semilocal one, while any hybrid's values are single points. In an exchange the adatom takes a surface atom's place, and that atom becomes the adatom. On flat faces, mostly of metals, r²SCAN+rVV10's barriers have a median error of 26% against 87 measurements, which misses our mark of 20%. No strained, capped, alloyed or partly covered metal was among them."], "members": [{"member": "Co", "PBEsol": 0.495, "r²SCAN+rVV10": 0.789, "RPBE": 0.388}, {"member": "Ni", "PBEsol": 0.444, "r²SCAN+rVV10": 0.633, "RPBE": 0.383}, {"member": "Cu", "PBEsol": 0.491, "r²SCAN+rVV10": 0.762, "RPBE": 0.38}, {"member": "Ru", "note": "Its own record lists a doubt, and the adatom is only metastable on the surface.", "PBEsol": 0.468, "r²SCAN+rVV10": 0.709, "RPBE": 0.442}], "agreement": {"margin": 0.02, "all methods": {"on_each_member's_sign": {"agree": 4, "disagree": 0}, "on_each_pair's_order": {"agree": 1, "disagree": 2, "too_close_to_tell": 3}}, "r²SCAN+rVV10 against PBEsol": {"on_each_member's_sign": {"agree": 4, "disagree": 0}, "on_each_pair's_order": {"agree": 5, "disagree": 0, "too_close_to_tell": 1}, "mean_difference": 0.249, "mean_absolute_difference_as_percent_of_the_mean_size": 52.4, "mean_absolute_difference_in_changes_between_members_as_percent_of_their_mean_size": 196.0}, "RPBE against PBEsol": {"on_each_member's_sign": {"agree": 4, "disagree": 0}, "on_each_pair's_order": {"agree": 1, "disagree": 2, "too_close_to_tell": 3}, "mean_difference": -0.0762, "mean_absolute_difference_as_percent_of_the_mean_size": 16.1, "mean_absolute_difference_in_changes_between_members_as_percent_of_their_mean_size": 171.0}}}, {"quantity": "adsorption energy, in eV", "methods_and_checks": ["Plane-wave PAW in the DFT code. Sites and paths were searched on a learned potential that was corrected to each member's first method, and were converged in every semilocal one, while any hybrid's values are single points. An adsorption energy is from the clean slab and the free atom, and is negative where the atom binds. Against 26 measured adsorption energies of metal atoms, nearly all on metals, r²SCAN+rVV10's median error is 26% (0.53 eV; always guessing the measured median gives 15%), and it binds too strongly in 21. That misses our mark of 10%."], "members": [{"member": "Co", "PBEsol": -5.182, "r²SCAN+rVV10": -4.212, "RPBE": -3.875}, {"member": "Ni", "PBEsol": -4.934, "r²SCAN+rVV10": -4.086, "RPBE": -3.79}, {"member": "Cu", "PBEsol": -3.829, "r²SCAN+rVV10": -3.697, "RPBE": -2.909}, {"member": "Ru", "note": "Its own record lists a doubt, and the adatom is only metastable on the surface.", "PBEsol": -6.433, "r²SCAN+rVV10": -5.248, "RPBE": -4.958}], "agreement": {"margin": 0.02, "all methods": {"on_each_member's_sign": {"agree": 4, "disagree": 0}, "on_each_pair's_order": {"agree": 6, "disagree": 0}}, "r²SCAN+rVV10 against PBEsol": {"on_each_member's_sign": {"agree": 4, "disagree": 0}, "on_each_pair's_order": {"agree": 6, "disagree": 0}, "mean_difference": 0.784, "mean_absolute_difference_as_percent_of_the_mean_size": 15.4, "mean_absolute_difference_in_changes_between_members_as_percent_of_their_mean_size": 40.7}, "RPBE against PBEsol": {"on_each_member's_sign": {"agree": 4, "disagree": 0}, "on_each_pair's_order": {"agree": 6, "disagree": 0}, "mean_difference": 1.21, "mean_absolute_difference_as_percent_of_the_mean_size": 23.8, "mean_absolute_difference_in_changes_between_members_as_percent_of_their_mean_size": 22.7}}}]}